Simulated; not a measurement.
{"material": "amorphous Hf₅₉Zr₄₁ oxynitride with 39% N", "nominal_atomic_percent": {"Hf": 22.07, "N": 24.41, "O": 38.18, "Zr": 15.33}, "how_its_cells_were_made": "The learned potential PET-MAD-S 1.6 cooled 6 melts of about 98 atoms (starting temperature 4300 to 4500 K) at 97 to 850 K/ps, with its pressure corrected to DFT's, to 45% of their starting temperature, and then to 300 K in a few ps. VASP, in r²SCAN+rVV10 without spin, then relaxed each glass's atoms and volume at 0 K. Springs kept the hot anions from pairing. So fast a quench leaves more disorder than a real glass has, and the composition may really crystallise or unmix.", "cell": "Number 1 of 6. One cell's values scatter about the glass's.", "atoms_in_the_cell": {"Hf": 22, "N": 24, "O": 38, "Zr": 15}, "structure": {"method": "A learned potential's quench, last relaxed in r²SCAN+rVV10 by our DFT code.", "cubic_cell_side_angstrom": 10.865, "positions_angstrom": {"Hf": [[1.84, 0.9, 3.43], [1.22, 6.19, 5.7], [2.49, 9.32, 5.58], [8.53, 9.48, 3.09], [5.73, 7.36, 5.64], [8.93, 6.68, 4.97], [3.32, 3.33, 2.32], [1.32, 5.83, 0.05], [8.41, 1.95, 1.0], [6.5, 10.08, 0.7], [10.51, 0.25, 6.18], [3.93, 4.24, 5.94], [9.11, 7.94, 0.15], [0.14, 3.52, 4.26], [3.39, 8.24, 0.22], [9.25, 4.86, 2.08], [8.48, 1.7, 3.94], [7.3, 10.75, 6.33], [0.37, 7.37, 2.76], [5.11, 9.9, 8.6], [0.6, 2.66, 0.05], [0.22, 8.5, 8.01]], "N": [[10.17, 6.29, 0.9], [6.7, 1.43, 5.11], [7.38, 2.91, 2.53], [9.92, 1.28, 10.38], [1.24, 1.14, 1.4], [7.64, 8.42, 1.48], [1.1, 10.13, 7.31], [9.18, 1.51, 7.29], [6.68, 0.98, 8.0], [4.64, 9.96, 0.09], [8.47, 3.53, 5.04], [7.01, 1.08, 10.71], [9.11, 9.64, 7.37], [3.41, 5.97, 10.23], [1.95, 2.83, 3.82], [9.11, 0.39, 2.12], [4.33, 2.87, 0.2], [3.71, 1.24, 2.25], [5.44, 6.01, 4.08], [6.23, 9.08, 6.93], [2.05, 7.08, 1.55], [10.55, 5.62, 3.78], [1.71, 7.68, 4.28], [7.26, 9.34, 9.65]], "O": [[4.27, 5.09, 2.0], [10.17, 9.3, 9.88], [10.34, 7.12, 6.52], [10.19, 3.14, 2.36], [8.76, 10.61, 4.85], [7.91, 5.68, 3.31], [2.74, 5.26, 4.55], [3.71, 10.27, 7.14], [0.43, 4.13, 9.46], [8.7, 4.08, 8.08], [9.77, 8.2, 4.05], [7.57, 6.66, 6.48], [2.01, 7.7, 6.91], [1.99, 9.73, 0.23], [5.95, 4.01, 6.13], [6.26, 4.09, 9.37], [7.24, 8.04, 4.19], [8.67, 6.81, 9.33], [0.11, 4.39, 6.14], [10.25, 8.9, 1.7], [6.44, 10.55, 2.8], [1.19, 7.17, 9.32], [1.7, 4.08, 1.07], [1.83, 1.66, 9.66], [10.48, 1.6, 4.52], [6.88, 5.7, 0.65], [4.16, 8.3, 4.8], [3.63, 2.57, 6.96], [3.46, 0.1, 4.6], [4.66, 6.16, 6.93], [4.13, 0.82, 9.18], [0.92, 1.86, 6.86], [4.69, 7.78, 1.81], [4.66, 3.13, 4.0], [2.36, 5.07, 7.11], [9.01, 3.81, 0.21], [0.97, 10.33, 4.64], [4.02, 8.28, 9.06]], "Zr": [[3.15, 6.56, 8.26], [8.07, 4.95, 9.78], [8.56, 0.29, 9.05], [7.83, 8.19, 7.96], [2.58, 1.04, 7.74], [4.91, 4.83, 0.12], [6.45, 6.96, 2.4], [3.44, 6.83, 3.35], [5.65, 2.12, 9.57], [10.85, 10.59, 0.67], [6.55, 4.1, 4.07], [7.52, 2.92, 6.76], [5.1, 0.93, 3.76], [3.18, 0.7, 0.31], [10.61, 3.26, 7.73]]}}, "density": {"method": "The volume that VASP's r²SCAN+rVV10 gave after the learned potential's quench.", "known_error": "It was 4% from the measured density (root mean square) in 45 oxide glasses and dense films.", "g_per_cm3": 8.08}, "thermal_conductivity": {"method": "Calculated by the harmonic theory of Allen and Feldman, in r²SCAN+rVV10 without spin, by our plane-wave PAW DFT code. That relaxed the cell's atoms again at its volume, to 0.003 eV/Å, and found its force constants by perturbation theory, at 500 eV and Γ. They were interpolated to 4×4×4 wavevectors, with the long-ranged forces of the Born charges. A mode's diffusivity sums its couplings to the others by the heat flux, and we gave that sum's delta function a Gaussian's standard deviation of 1.2 meV, which is four spacings of the lower half of the modes. The modes have Bose–Einstein statistics, and the structure is frozen at every temperature. Anharmonicity, the long free paths of sound waves, any electrons' heat and a film's interfaces are left out.", "known_error": "It usually reads low, and it failed its check on films. For about 55 bulk oxide glasses at room temperature, it gave a median 0.8 of the measured value, and 0.65 to 1.1 for eight in ten. About a quarter of those were measured as diffusivities, which we multiplied by our own heat capacities. For 19 oxide and nitride films the median was 0.8 too, but that range was 0.5 to 1.6, and it predicted the changes between one laboratory's films no better than assuming none. In–Zn and In–Ga–Zn oxides read 0.45 to 0.75, and no oxide of Hf or Zr could be checked. Other temperatures are nearly unchecked, and the cold values can be much lower still, as Si₃N₄'s was at 100 K.", "at_300_k_w_per_m_k": 0.844, "along_x_y_and_z_at_300_k_w_per_m_k": [0.837, 0.843, 0.854], "by_temperature_w_per_m_k": {"100 K": 0.421, "150 K": 0.577, "200 K": 0.695, "250 K": 0.782, "300 K": 0.844, "400 K": 0.922, "500 K": 0.966, "600 K": 0.992}}, "dielectric_response": {"method": "Perturbation theory in r²SCAN+rVV10 by our DFT code, on a shifted 2×2×2 mesh, with the ions' part from the harmonic modes at Γ. One soft mode can dominate that part in a cell.", "known_error": "These weren't themselves checked against measurements. In 356 oxide cells both constants were a median 2% above those of a method in VASP, whose static constant erred by about 25% against measured oxides. That one was 1.6 to 1.8 times too high for five of nine films with much La or Zr, and only 0.4 to 0.6 of the four highest measured constants, those of Nb₂O₅, SrTa₂O₆, LaLuO₃ and a bismuth borate.", "electronic_dielectric_constant": 5.78, "static_dielectric_constant": 26.5, "mean_born_charges_e": {"Hf": 4.91, "N": -3.29, "O": -2.72, "Zr": 4.96}}, "notes_on_the_results": {"remarks": ["2 of the 6 melts showed Bragg peaks at first, and ended amorphous only when cooled again, faster."]}, "run_times": ["r²SCAN+rVV10 relaxation, perturbation theory with a field and Allen–Feldman sums in our DFT code (99 atoms): 813 s on 16 vCPUs (AMD EPYC)."]}